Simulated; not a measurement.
{"film": "Rh", "face": "Rh(211)", "precursor": "Rh(acac)(CO)2", "co_reactants": ["CH3OH"], "abbreviations": {"Hacac": "acetylacetone (enol), C5H8O2", "acac": "acetylacetonate, C5H7O2"}, "about": "A calculated cycle of thermal atomic layer deposition (ALD), in growth on one face of the film itself, so it says nothing of nucleation on another material. Its values are calculated, and use a measurement only where they say so. The precursor and the process may never have been tried, and volatility wasn't calculated. * marks an adsorbed species, (g) a gas and (s) a solid. Formulas show which atoms are joined, and no multiple bonds.", "caveat": "In rev-vdW-DF2's tests of this slab with Cl, CO and an adatom, a finer k-mesh than the energies' moved an energy of adsorption by up to 0.02 eV (1.3%), a wider cell (where the site was the same) by 0.006 eV (0.4%), and more held layers by 0.03 eV (1.7%), where the percentages are of those energies' mean size. The clean slab has no moment in rev-vdW-DF2, but r²SCAN+rVV10 has a magnetic state that is 2 meV an atom lower, which isn't used.", "series": ["Thermal ALD on Rh(211) with CH3OH, in which the metal's precursor changes", "Thermal ALD on Rh(211) from Rh(acac)(CO)2, in which the co-reactant changes", "Thermal ALD from Rh(acac)(CO)2 and CH3OH, in which the film or its face changes"], "conditions": "Rh(acac)(CO)2 at 10 Pa for 2 s, then CH3OH at 100 Pa for 10 s, each followed by 5 s in vacuum.", "method": {"slab": "The slab was cut from the crystal at rev-vdW-DF2's lattice (a = 3.811 Å), and is 8.4 Å thick, with its lowest 50% of atoms held. It has (111) terraces three atoms wide, between (100) steps.", "dft": "Plane-wave PAW DFT in our DFT code. Each adsorbed fragment and each step was calculated alone on a slab about 11 to 14 Å wide. Learned potentials proposed poses and paths, and rev-vdW-DF2 gave the structures and the adsorbates' harmonic vibrations. r²SCAN+rVV10, optB88-vdW and RPBE are single points on those. optB88-vdW is close kin to rev-vdW-DF2, so their agreement shows little. RPBE has no dispersion, and can leave a molecule unbound on those structures, which acts as a false barrier to its landing, so its kinetics means little for bulky precursors.", "network": "The steps were listed by rule: the loss of each ligand, the scissions of small fragments, chosen transfers of H and of ligands, and the ways to volatile products. A step outside that list may be faster. A metal complex or silane that any of our cycles doses is taken only in the pose in which it lands, even where a step makes it on the face. Some have a form that is lower by 0.2 to about 2 eV, so such a step can be far too slow. A larger ligand breaks down only by the one or two routes that a rough search with the learned potential PET-MAD found easiest, and takes H in one order. That choice matters: for one Ru precursor, adding other cycles' carbon fragments cut the growth 7 to 600 times, and the precursor's own deposition thousands of times.", "rates": "Harmonic transition-state theory, on the adsorbates' own modes less a saddle's lowest, with those under 50 cm⁻¹ raised to that, and ideal gases with their full entropy. There's no tunnelling, and equivalent paths count once. Diffusion and a molecule's landing in its adsorbed state are assumed to have no barrier. An atom joins or leaves a solid, with no barrier, as a bare adatom. On a flat face a lone one usually lies well above the solid, so the last ligand may leave more easily at a real step or island. A metal atom can also do so with one of the face's O, as at a kink, and in a further run with one halogen. Either can give etching, which may or may not be real. Where DFT's layers of a compound film's own elements, or of Al or Zn, gather into islands, atoms also pass straight between those and the solids, which can speed etching as well as growth, though a step's values are a lone adatom's. Other atoms first have to leave theirs.", "simulation": "Our own mean-field rate equations, with 15 sites a nm² and nothing fitted to measurements, ran from the clean face for up to 100 cycles. Residues can go on building up for thousands, so even a growth that isn't marked as still changing may later fall, or stop. By-products never return, one with a metal, Si or B but no C or H leaves no faster than its vapour pressure in that functional allows (where it isn't also a reactant, and the calculated solids and 100 Pa of O2 can make it up; RPBE's is often many powers of ten above the others', and can give false etching), and the face keeps its structure. In a cycle, residues stay on top and block the face, and a solid that their chemical potentials favour is only noted. The precursor was also run by itself, on the steps that all its cycles on this face share, and once more with its metal's carbides, nitrides, oxides and phosphides free to grow and one atomic layer of the film within reach. Any carbon of its own can also become graphite, with no barrier, in a third such run, and in no other. In those three its own O, and its N except on a nitride, are crowded as its other fragments are. No other solid has a surface of its own, so the model can miss the growth of an oxide that ends a real window. The cycles ended sooner only where they repeated exactly, or were very slow to integrate. Any others are marked as still changing if their deposit varied by over 5% plus 0.005 atoms a nm² in the last 30, unless they swing. A swing's mean can depend on the time steps. Bare foreign adatoms that are under 1e-20 a site name no solid, unless the face also holds islands of them, or bare carbon chains.", "crowding": "A fragment's binding weakens as in DFT's layers of it, or of one with the same two or more atoms other than H, and steeply beyond the densest, which a small cell can make too sharp for a large ligand. Any other, and NH3, is raised by the layer's spreading pressure times its van der Waals footprint, and if it's volatile by at most its binding. Any attraction in DFT's layers is left out, unless single atoms gather into islands. A gas with a calculated vapour pressure counts as volatile above 1e-4 Pa, a sharp switch that can itself start or stop the growth. Only this cycle's own layers lend their curves, so another cycle on this face may crowd the same fragment differently. A molecule that may lie on top of the layer takes almost no room, so one that evaporates slowly can pile up past a layer. A metal complex's saddle is raised as its reactants are, and any other by the mean of its two sides. There are no hydrogen bonds between unlike species, so NH3 and H2O are hindered too much. In 5678 of our rev-vdW-DF2 calculations of a fragment or a saddle in a layer of another, made after this rule was chosen, the mean rise was 0.52 eV, and 0.80 eV by this rule, whose mean error was 0.50 eV (77% of the rises' mean size). 40% of those layers were of O, CO, Cl or F, and 75% on pure metals. A full layer can jam, since a step's products need their whole size in it, which can give a false lack of growth. Growth can be very sensitive to those sizes: making one residue 7% smaller cut one cycle's a hundredfold, and giving fragments that differ only in H their own sizes, in place of one, moved some onsets by over 200 K, in several functionals alike. The model also assumes that H crowds only H, that bare metal atoms crowd only each other, that a co-reactant's own O, N, halogen, Si, B, Al or Zn species crowd only each other (but for O beside a halide or oxide precursor), and that all the rest crowd each other. In DFT's layers those groups do crowd each other. The assumption stands in for a real layer's defects and for reactions on top of it, so the groups' amounts can add up to more than a real face holds. One further run has a single group. Where a layer was calculated in two cells, and its lone fragment binds more strongly in the wider one than in the narrower, that gain is left out, as is any smaller repulsion."}, "checks_against_measurements": ["This model missed our pass mark against published processes (70% of each outcome right, and temperatures within 50 K, better than guessing their median and 75% in order). So did an earlier version, whose cases guided its changes. It ran at its own doses, on flat faces, and is fitted to no case, but wasn't built blind to any. Growth counted, self-limited or not, at any temperature that the paper tried, unless one foreign solid stayed favoured. The figures are rev-vdW-DF2's. Its new cases are too few for a pass. Of 6 processes that grew the metal, it grew it in 3, but all of those are just old cases with one more dose. In 6 that grew an oxide or a nitride, it grew no metal, but nothing else either. For 7 precursors, its temperatures of decomposition were a mean 219 K from the published ones (42% of the absolute temperature; +162 K with its sign), or 120 K (23%; +40 K) if their carbon can become graphite, against 85 K for guessing their median. Many of the published ones are only upper bounds, and one is disputed. On the old cases, which are no test of the changes, it grew the metal in 19 of the 24 that did (RPBE in 4, and rev-vdW-DF2 in 2 if every adsorbate crowds every other), and wrongly in 3 of the 11 that didn't. It was off by 78 K (16%; +58 K) in 18 lowest reported temperatures of growth, against 47 K for guessing, and by 267 K (50%; +255 K) in 8 of decomposition, or 126 K (24%; +37 K) with graphite, against 86 K. Temperatures outside 50 to 650 °C count as those ends, and without graphite 9 of the 15 precursors didn't decompose below 650 °C. Most of the processes that grew the metal burn the ligands of Ru, Rh or Ir, and none confirms the model's growth from a chloride, or of a silicide or an aluminide.", "Against the tabulated enthalpies of 26 whole reactions of 12 precursors (halides, carbonyls and RuO₄), for each molecule of precursor, the mean absolute error was 1.57 eV (47% of the mean size) in rev-vdW-DF2, 1.59 (47%) in r²SCAN+rVV10, 1.94 (57%) in optB88-vdW and 1.76 (52%) in RPBE. Every one was too far uphill in every method, so the methods' spread doesn't show this error. VASP repeated three of them in all but RPBE, and was a further 0.05 to 0.36 eV uphill (2% to 13% of the error). In rev-vdW-DF2, 93 differences between them of over 0.3 eV (5.1 on average) were 15% off, and 95% had the right sign. So rev-vdW-DF2 missed our pass mark (0.5 eV and 15%). For 3 that burn two precursors' ligands, the mean absolute error was 5.53 eV (8.9% of the mean size) in rev-vdW-DF2, 4.46 (7.1%) in r²SCAN+rVV10, 5.67 (9.1%) in optB88-vdW and 4.88 (7.8%) in RPBE. So rev-vdW-DF2 missed our pass mark (the same).", "Against 15 barriers of small molecules on Ru, Rh, Ir and NiAl, derived from measurements (three are those of functionals that match molecular beams, one of them RPBE), the mean absolute error was 0.41 eV (46% of the mean size) in rev-vdW-DF2, 0.50 (55%) in r²SCAN+rVV10, 0.35 (39%) in optB88-vdW and 0.16 (18%) in RPBE. On average rev-vdW-DF2 put the 7 from the gas 0.56 eV (77%) too low, the 5 splittings on the surface 0.29 eV (31%) too low and the 3 recombinations 0.28 eV (22%) too high. In rev-vdW-DF2, 29 differences between them of over 0.2 eV (0.87 on average) were 58% off, and 86% had the right sign. So rev-vdW-DF2 missed our pass mark (0.2 eV and 25%, with differences under 50% off and 85% right in sign). RPBE met it. Trends between faces are barely tested. No measured case had a halogen, a precursor or a large ligand, or was on Mo or a silicide.", "Against 9 binding energies of H, O and small molecules on Ru, Rh and Ir, derived from measurements, the mean absolute error was 0.33 eV (29% of the mean size) in rev-vdW-DF2, 0.49 (43%) in r²SCAN+rVV10, 0.33 (29%) in optB88-vdW and 0.29 (25%) in RPBE. In rev-vdW-DF2, all of them were too strong. RPBE's error is mostly that of NH₃ and two alkanes, which it binds too weakly or not at all. In rev-vdW-DF2, 7 differences between them of over 0.2 eV (0.61 on average) were 25% off, and 100% had the right sign. So rev-vdW-DF2 missed our pass mark (0.2 eV and 25%, with differences under 50% off and 85% right in sign). Trends between faces are barely tested. No measured case had a halogen, a precursor or a large ligand, or was on Mo or a compound."], "this_network": {"fragments": 57, "steps": {"with a saddle": 85, "with no saddle on their lowest proposed path": 1}, "layers": 11}, "how_steps_are_given": "Each functional's list is the reaction energy and the barrier (electronic, in eV), and log10 of the rate constant per second at 200, 300 and 400 °C. All are for the bare face, and count from reactants that lie apart, so crowding changes them. A rate is the constant times each reactant's coverage, and a landing's is for one site at its dose's pressure. The bonds and the prefactor are rev-vdW-DF2's, and the prefactor goes with the electronic barrier at 300 °C. The lists of fastest steps rank only scissions, chosen transfers and desorption, and not additions or most other reverse steps, which may be faster.", "cycle": {"simulation": "rev-vdW-DF2's at 625 °C", "outcome": "self-limited growth, with solid C favoured", "its last cycle's balance for each Rh atom, to two figures, without traces but with side reactions, which an endless supply of gas can make huge": "Rh(acac)(CO)2(g) + 55 CH3OH(g) → Rh(s) + 48 HCHO(g) + 1.5 C2H2(g) + 11 CO(g) + 64 H2(g)", "route": "One closed route along that cycle's net flows, for one unit of Rh. Others run beside it, so its net reaction needn't be the balance.", "net": {"reaction": "Rh(acac)(CO)2(g) + 3/2 CH3OH(g) → Rh(s) + 3/2 HCHO(g) + 3/2 C2H2(g) + 4 CO(g) + 7/2 H2(g)", "electronic energy, and free energy at 200, 300 and 400 °C with each gas at 1 bar, in eV": {"rev-vdW-DF2": [9.78, 3.19, 2.07, 0.95], "r²SCAN+rVV10": [10.67, 4.08, 2.96, 1.84], "optB88-vdW": [9.49, 2.91, 1.79, 0.66], "RPBE": [8.9, 2.31, 1.2, 0.07]}, "agreement": "The functionals agree on the sign at 300 °C, where they differ by up to 1.76 eV, or 88% of its mean size.", "by_other_methods": {"about": "Enthalpy at 298 K, partly from measurement. The gases and the solid's free atoms are in each method, in Gaussians, with rev-vdW-DF2's vibrations. The atoms condense by their elements' measured enthalpies of sublimation (CRC Handbook, 2000), and a compound forms from its elements in rev-vdW-DF2. It has no spin–orbit coupling, whose lowering of a heavy atom would put deposition further downhill. No rate or simulation uses it. Against the tabulated enthalpies of 12 reductions of gaseous halides and oxides by H₂, the mean absolute error was 0.46 eV (20% of the mean size) in ωB97M-V, 0.55 (23%) in ωB97M(2) and 0.35 (15%) in CCSD(T). So ωB97M-V missed our pass mark (0.5 eV and 15%). On the 26 reactions by which the slabs' methods were checked, the mean absolute error was 0.72 eV (21% of the mean size) in ωB97M-V, 0.85 (25%) in ωB97M(2) and 0.32 (9.4%) in CCSD(T). On the 3 that burn ligands, the mean absolute error was 1.68 eV (2.7% of the mean size) in ωB97M-V, 1.68 (2.7%) in ωB97M(2) and 0.32 (2.1%) in CCSD(T) (on the 1 that gave a value). No scored case had Rh or Ir.", "enthalpy_at_25_°C_eV": {"CCSD(T)": 7.03, "ωB97M-V": 7.04, "ωB97M(2)": 7.48}}}, "doses": [{"dose": "Rh(acac)(CO)2", "sum": "Rh(acac)(CO)2(g) → Rh(s) + 4 CO(g) + 7/2 H2(g) + 3/2 C2*", "steps": [{"step": "Rh(acac)(CO)2(g) → Rh(acac)(CO)2*", "rev-vdW-DF2": [-4.12, 0.0, 3.7, 3.7, 3.6], "r²SCAN+rVV10": [-4.77, 0.0, 3.7, 3.7, 3.6], "optB88-vdW": [-4.07, 0.0, 3.7, 3.7, 3.6], "RPBE": [-1.68, 0.0, 3.7, 3.7, 3.6]}, {"step": "Rh(acac)(CO)2* → Rh(CH3C(O)CHC(CH2)O)(CO)2* + H*", "rev-vdW-DF2": [-0.28, 0.53, 8.1, 8.8, 9.3], "r²SCAN+rVV10": [-0.4, 0.47, 8.7, 9.3, 9.8], "optB88-vdW": [-0.18, 0.67, 6.5, 7.5, 8.2], "RPBE": [0.03, 0.84, 4.7, 6.0, 7.0], "bonds_at_the_saddle": "C–H 1.47 Å", "log10_prefactor": 13.4}, {"step": "Rh(CH3C(O)CHC(CH2)O)(CO)2* → Rh(CO)2* + CH3C(O)CHC(CH2)O*", "rev-vdW-DF2": [-0.23, 0.62, 5.3, 6.5, 7.3], "r²SCAN+rVV10": [-0.25, 0.65, 5.0, 6.2, 7.1], "optB88-vdW": [-0.2, 0.56, 6.0, 7.0, 7.7], "RPBE": [-0.37, 0.61, 5.4, 6.6, 7.3], "bonds_at_the_saddle": "Rh–O 3.41 Å", "log10_prefactor": 11.9}, {"step": "CH3C(O)CHC(CH2)O* → CH2C(O)CHC(CH2)O* + H*", "rev-vdW-DF2": [-0.23, 0.53, 8.3, 9.0, 9.6], "r²SCAN+rVV10": [-0.37, 0.48, 8.8, 9.4, 9.9], "optB88-vdW": [-0.19, 0.59, 7.7, 8.5, 9.2], "RPBE": [0.18, 0.84, 5.0, 6.4, 7.3], "bonds_at_the_saddle": "C–H 1.42 Å", "log10_prefactor": 13.7}, {"step": "CH2C(O)CHC(CH2)O* → CH2C(O)CHC(CH)O* + H*", "rev-vdW-DF2": [-0.08, 0.58, 8.1, 9.0, 9.6], "r²SCAN+rVV10": [-0.18, 0.55, 8.4, 9.3, 9.8], "optB88-vdW": [0.03, 0.69, 6.9, 8.0, 8.8], "RPBE": [0.11, 0.78, 6.0, 7.3, 8.1], "bonds_at_the_saddle": "C–H 1.61 Å", "log10_prefactor": 14.1}, {"step": "CH2C(O)CHC(CH)O* → CH2C(O)CHC(C)O* + H*", "rev-vdW-DF2": [-0.25, 0.59, 8.3, 9.2, 9.8], "r²SCAN+rVV10": [-0.29, 0.62, 8.0, 9.0, 9.6], "optB88-vdW": [-0.18, 0.69, 7.2, 8.3, 9.1], "RPBE": [-0.32, 0.57, 8.6, 9.4, 10.0], "bonds_at_the_saddle": "C–H 1.46 Å", "log10_prefactor": 14.4}, {"step": "CH2C(O)CHC(C)O* → CHC(O)CHC(C)O* + H*", "rev-vdW-DF2": [0.17, 0.86, 5.3, 6.6, 7.6], "r²SCAN+rVV10": [0.09, 0.85, 5.4, 6.7, 7.7], "optB88-vdW": [0.29, 0.99, 4.0, 5.6, 6.7], "RPBE": [0.39, 1.09, 2.9, 4.7, 6.0], "bonds_at_the_saddle": "C–H 1.61 Å", "log10_prefactor": 14.2}, {"step": "CHC(O)CHC(C)O* → CC(O)CHC(C)O* + H*", "rev-vdW-DF2": [-0.59, 0.54, 9.0, 9.8, 10.4], "r²SCAN+rVV10": [-0.66, 0.52, 9.1, 9.9, 10.4], "optB88-vdW": [-0.49, 0.62, 8.1, 9.0, 9.7], "RPBE": [-0.63, 0.51, 9.3, 10.0, 10.6], "bonds_at_the_saddle": "C–H 1.53 Å", "log10_prefactor": 14.5}, {"step": "CC(O)CHC(C)O* → CHC(C)O* + CCO*", "rev-vdW-DF2": [0.15, 1.38, 0.2, 2.7, 4.5], "r²SCAN+rVV10": [0.2, 1.6, -2.2, 0.8, 2.8], "optB88-vdW": [0.11, 1.29, 1.1, 3.5, 5.1], "RPBE": [-0.28, 1.0, 4.3, 6.1, 7.3], "bonds_at_the_saddle": "C–C 1.95 Å", "log10_prefactor": 14.8}, {"step": "Rh(CO)2* → Rh(CO)* + CO*", "rev-vdW-DF2": [-0.12, 0.19, 10.4, 10.7, 11.0], "r²SCAN+rVV10": [-0.1, 0.2, 10.3, 10.7, 10.9], "optB88-vdW": [-0.12, 0.18, 10.5, 10.9, 11.1], "RPBE": [-0.19, 0.2, 10.3, 10.7, 11.0], "bonds_at_the_saddle": "Rh–C 2.98 Å", "log10_prefactor": 12.4}, {"step": "CHC(C)O* → CCO* + CH*", "rev-vdW-DF2": [-0.44, 0.91, 4.3, 5.9, 7.1], "r²SCAN+rVV10": [-0.55, 0.96, 3.8, 5.5, 6.7], "optB88-vdW": [-0.31, 1.03, 3.0, 4.9, 6.2], "RPBE": [-0.28, 1.11, 2.2, 4.2, 5.6], "bonds_at_the_saddle": "C–C 1.88 Å", "log10_prefactor": 13.9}, {"step": "Rh(CO)* → Rh* + CO*", "rev-vdW-DF2": [-0.03, 0.23, 10.4, 10.9, 11.2], "r²SCAN+rVV10": [-0.03, 0.24, 10.4, 10.9, 11.2], "optB88-vdW": [-0.07, 0.19, 10.9, 11.3, 11.5], "RPBE": [-0.05, 0.16, 11.2, 11.5, 11.7], "bonds_at_the_saddle": "Rh–C 2.53 Å", "log10_prefactor": 12.9}, {"step": "CCO* → CO* + C*", "times": "2", "rev-vdW-DF2": [-0.96, 0.45, 8.7, 9.5, 10.1], "r²SCAN+rVV10": [-1.08, 0.47, 8.5, 9.4, 10.0], "optB88-vdW": [-0.93, 0.45, 8.7, 9.5, 10.1], "RPBE": [-1.0, 0.44, 8.8, 9.6, 10.2], "bonds_at_the_saddle": "C–C 1.90 Å", "log10_prefactor": 13.5}, {"step": "CO* → CO(g)", "times": "4", "rev-vdW-DF2": [2.17, 2.17, -6.7, -2.8, -0.1], "r²SCAN+rVV10": [2.37, 2.37, -8.8, -4.5, -1.6], "optB88-vdW": [2.11, 2.11, -6.1, -2.3, 0.3], "RPBE": [1.76, 1.76, -2.3, 0.9, 3.0], "log10_prefactor": 16.3}, {"step": "CH* → C* + H*", "rev-vdW-DF2": [-0.16, 0.72, 6.8, 7.9, 8.7], "r²SCAN+rVV10": [-0.24, 0.72, 6.8, 7.9, 8.7], "optB88-vdW": [-0.09, 0.81, 5.8, 7.1, 8.0], "RPBE": [-0.11, 0.77, 6.2, 7.5, 8.3], "bonds_at_the_saddle": "C–H 1.37 Å", "log10_prefactor": 14.2}, {"step": "2 C* → C2*", "times": "3/2", "rev-vdW-DF2": [0.57, 2.02, -8.1, -4.4, -1.8], "r²SCAN+rVV10": [0.72, 2.25, -10.6, -6.4, -3.5], "optB88-vdW": [0.42, 1.91, -7.0, -3.4, -1.0], "RPBE": [0.5, 1.9, -6.9, -3.4, -0.9], "bonds_at_the_saddle": "C–C 1.93 Å", "log10_prefactor": 13.3}, {"step": "2 H* → H2*, with no saddle by assumption", "times": "7/2", "note": "Many starts of H2* fell apart as they relaxed on the learned potential PET-MAD, so the simulation lets it split and rejoin with no saddle, beside any path that has one. DFT didn't test that.", "reaction_energy_eV": {"rev-vdW-DF2": 0.54, "r²SCAN+rVV10": 0.6, "optB88-vdW": 0.52, "RPBE": 0.48}}, {"step": "H2* → H2(g)", "times": "7/2", "rev-vdW-DF2": [0.59, 0.59, 8.3, 9.3, 10.0], "r²SCAN+rVV10": [0.75, 0.75, 6.5, 7.8, 8.7], "optB88-vdW": [0.52, 0.52, 9.0, 9.8, 10.4], "RPBE": [0.38, 0.38, 10.5, 11.1, 11.5], "log10_prefactor": 14.4}, {"step": "Rh* → Rh(s)", "reaction_energy_eV": {"rev-vdW-DF2": -0.4, "r²SCAN+rVV10": -0.39, "optB88-vdW": -0.38, "RPBE": -0.34}}]}, {"dose": "CH3OH", "sum": "3/2 CH3OH(g) + 3/2 C2* → 3/2 HCHO(g) + 3/2 C2H2(g)", "steps": [{"step": "CH3OH(g) → CH3OH*", "times": "3/2", "rev-vdW-DF2": [-0.82, 0.0, 5.2, 5.1, 5.1], "r²SCAN+rVV10": [-0.98, 0.0, 5.2, 5.1, 5.1], "optB88-vdW": [-0.85, 0.0, 5.2, 5.1, 5.1], "RPBE": [-0.2, 0.0, 3.8, 3.7, 3.6]}, {"step": "CH3OH* → CH3O* + H*", "times": "3/2", "rev-vdW-DF2": [-0.51, 0.51, 9.2, 9.9, 10.3], "r²SCAN+rVV10": [-0.6, 0.54, 9.0, 9.6, 10.1], "optB88-vdW": [-0.51, 0.58, 8.6, 9.3, 9.8], "RPBE": [-0.41, 0.71, 7.1, 8.1, 8.8], "bonds_at_the_saddle": "O–H 1.38 Å", "log10_prefactor": 14.4}, {"step": "CH3O* → HCHO* + H*", "times": "3/2", "rev-vdW-DF2": [-0.07, 0.63, 7.6, 8.5, 9.1], "r²SCAN+rVV10": [-0.11, 0.61, 7.8, 8.6, 9.2], "optB88-vdW": [0.01, 0.74, 6.4, 7.4, 8.2], "RPBE": [0.0, 0.74, 6.4, 7.5, 8.2], "bonds_at_the_saddle": "C–H 1.45 Å", "log10_prefactor": 14.0}, {"step": "HCHO* → HCHO(g)", "times": "3/2", "rev-vdW-DF2": [1.44, 1.44, 1.8, 4.4, 6.1], "r²SCAN+rVV10": [1.66, 1.66, -0.6, 2.4, 4.4], "optB88-vdW": [1.42, 1.42, 2.0, 4.5, 6.3], "RPBE": [0.83, 0.83, 8.3, 9.7, 10.7], "log10_prefactor": 17.0}, {"step": "C2* + H* → CHC*", "times": "3/2", "rev-vdW-DF2": [-0.39, 0.66, 6.0, 7.2, 8.1], "r²SCAN+rVV10": [-0.32, 0.73, 5.3, 6.6, 7.6], "optB88-vdW": [-0.44, 0.67, 5.9, 7.2, 8.0], "RPBE": [-0.48, 0.65, 6.1, 7.3, 8.2], "bonds_at_the_saddle": "C–H 1.56 Å", "log10_prefactor": 13.1}, {"step": "CHC* + H* → C2H2*", "times": "3/2", "rev-vdW-DF2": [0.43, 0.64, 6.3, 7.5, 8.3], "r²SCAN+rVV10": [0.5, 0.68, 5.8, 7.1, 8.0], "optB88-vdW": [0.37, 0.65, 6.1, 7.3, 8.2], "RPBE": [0.44, 0.64, 6.2, 7.4, 8.3], "bonds_at_the_saddle": "C–H 1.55 Å", "log10_prefactor": 13.1}, {"step": "C2H2* → C2H2(g)", "times": "3/2", "rev-vdW-DF2": [3.15, 3.15, -16.0, -10.2, -6.2], "r²SCAN+rVV10": [3.5, 3.5, -19.7, -13.3, -8.8], "optB88-vdW": [2.98, 2.98, -14.2, -8.7, -4.9], "RPBE": [2.25, 2.25, -6.4, -2.3, 0.5], "log10_prefactor": 17.5}]}]}, "competing_reactions": {"fastest_steps_of_each_reactant_and_ligand": {"Rh(acac)(CO)2*": [{"step": "Rh(acac)(CO)2* → Rh(acac)(CO)* + CO*", "rev-vdW-DF2": [-0.26, 0.12, 11.9, 12.1, 12.2], "r²SCAN+rVV10": [-0.26, 0.13, 11.8, 12.0, 12.2], "optB88-vdW": [-0.25, 0.11, 12.0, 12.2, 12.3], "RPBE": [-0.38, 0.07, 12.3, 12.5, 12.6], "bonds_at_the_saddle": "Rh–C 2.44 Å", "log10_prefactor": 13.1}, {"step": "Rh(acac)(CO)2* → Rh(CO)2* + acac*", "rev-vdW-DF2": [-0.29, 0.33, 9.1, 9.7, 10.1], "r²SCAN+rVV10": [-0.34, 0.34, 9.0, 9.6, 10.0], "optB88-vdW": [-0.22, 0.36, 8.8, 9.4, 9.9], "RPBE": [-0.38, 0.39, 8.5, 9.2, 9.7], "bonds_at_the_saddle": "Rh–O 2.88 Å", "log10_prefactor": 12.6}, {"step": "Rh(acac)(CO)2* → Rh(CH3C(O)CHC(CH2)O)(CO)2* + H*", "values": "as above"}, {"step": "Rh(acac)(CO)2* → Rh(acac)(CO)2(g)", "rev-vdW-DF2": [4.12, 4.12, -25.6, -18.0, -12.7], "r²SCAN+rVV10": [4.77, 4.77, -32.5, -23.7, -17.5], "optB88-vdW": [4.07, 4.07, -25.2, -17.6, -12.3], "RPBE": [1.68, 1.68, 0.3, 3.4, 5.6], "log10_prefactor": 18.2}], "CH3OH*": [{"step": "CH3OH* → CH3O* + H*", "values": "as above"}, {"step": "acac* + CH3OH* → Hacac* + CH3O*", "rev-vdW-DF2": [-0.26, 0.34, 9.1, 9.5, 9.8], "r²SCAN+rVV10": [-0.26, 0.33, 9.2, 9.6, 9.9], "optB88-vdW": [-0.23, 0.33, 9.2, 9.6, 9.9], "RPBE": [-0.19, 0.78, 4.4, 5.6, 6.5], "bonds_at_the_saddle": "O–H 1.29 Å, O–H 1.15 Å", "log10_prefactor": 12.5}, {"step": "CH3OH* → CH3OH(g)", "rev-vdW-DF2": [0.82, 0.82, 7.8, 9.1, 10.0], "r²SCAN+rVV10": [0.98, 0.98, 6.0, 7.7, 8.8], "optB88-vdW": [0.85, 0.85, 7.4, 8.8, 9.8], "RPBE": [0.2, 0.2, 13.0, 13.1, 13.1], "log10_prefactor": 16.3}], "acac*": [{"step": "acac* + CH3OH* → Hacac* + CH3O*", "values": "as above"}, {"step": "acac* → CH3C(O)CHC(CH2)O* + H*", "rev-vdW-DF2": [-0.22, 0.56, 7.7, 8.5, 9.0], "r²SCAN+rVV10": [-0.31, 0.52, 8.1, 8.8, 9.3], "optB88-vdW": [-0.15, 0.68, 6.4, 7.4, 8.2], "RPBE": [0.04, 0.82, 4.9, 6.2, 7.1], "bonds_at_the_saddle": "C–H 1.45 Å", "log10_prefactor": 13.4}], "CO*": [{"step": "CO* → C* + O*", "rev-vdW-DF2": [0.45, 1.7, -5.8, -2.8, -0.6], "r²SCAN+rVV10": [0.34, 1.67, -5.5, -2.5, -0.4], "optB88-vdW": [0.59, 1.78, -6.7, -3.5, -1.2], "RPBE": [0.75, 2.07, -9.8, -6.0, -3.4], "bonds_at_the_saddle": "C–O 2.04 Å", "log10_prefactor": 12.2}, {"step": "CO* → CO(g)", "values": "as above"}]}, "the_precursor_alone": {"about": "One dose and purge of the precursor on the clean face at 400 °C, in rev-vdW-DF2's simulation.", "gases_given_off_less_taken_up_per_nm2": {"CO(g)": 15, "H2(g)": 14, "Rh(acac)(CO)2(g)": -3.9}, "left_on_each_nm2": {"C2*": 4.2, "C*": 3.1}, "one_of_its_routes": "Rh(acac)(CO)2(g) → Rh(s) + 4 CO(g) + 7/2 H2(g) + 3/2 C2*", "steps": [{"step": "Rh(acac)(CO)2(g) → Rh(acac)(CO)2*", "values": "as above"}, {"step": "Rh(acac)(CO)2* → Rh(CO)2* + acac*", "values": "as above"}, {"step": "acac* → CH3C(O)CHC(CH2)O* + H*", "values": "as above"}, {"step": "CH3C(O)CHC(CH2)O* → CH2C(O)CHC(CH2)O* + H*", "values": "as above"}, {"step": "CH2C(O)CHC(CH2)O* → CH2C(O)CHC(CH)O* + H*", "values": "as above"}, {"step": "CH2C(O)CHC(CH)O* → CH2C(O)CHC(C)O* + H*", "values": "as above"}, {"step": "CH2C(O)CHC(C)O* → CHC(O)CHC(C)O* + H*", "values": "as above"}, {"step": "CHC(O)CHC(C)O* → CC(O)CHC(C)O* + H*", "values": "as above"}, {"step": "CC(O)CHC(C)O* → CHC(C)O* + CCO*", "values": "as above"}, {"step": "Rh(CO)2* → Rh(CO)* + CO*", "values": "as above"}, {"step": "CHC(C)O* → CCO* + CH*", "values": "as above"}, {"step": "Rh(CO)* → Rh* + CO*", "values": "as above"}, {"step": "CCO* → CO* + C*", "times": "2", "values": "as above"}, {"step": "CO* → CO(g)", "times": "4", "values": "as above"}, {"step": "CH* → C* + H*", "values": "as above"}, {"step": "2 C* → C2*", "times": "3/2", "values": "as above"}, {"step": "2 H* → H2*, with no saddle by assumption", "times": "7/2", "values": "as above"}, {"step": "H2* → H2(g)", "times": "7/2", "values": "as above"}, {"step": "Rh* → Rh(s)", "values": "as above"}]}, "by_thermodynamics": {"about": "Each reactant's most favourable overall reaction by itself or with the film, whatever its rate, among the calculated solids and this network's gases, by rev-vdW-DF2's free energy at 300 °C.", "Rh(acac)(CO)2": {"reaction": "Rh(acac)(CO)2(g) → Rh(s) + 13/4 C(s) + 2 CO2(g) + 7/4 CH4(g)", "electronic energy, and free energy at 200, 300 and 400 °C with each gas at 1 bar, in eV": {"rev-vdW-DF2": [-2.56, -4.16, -4.47, -4.76], "r²SCAN+rVV10": [-2.56, -4.16, -4.46, -4.75], "optB88-vdW": [-2.48, -4.07, -4.38, -4.67], "RPBE": [-2.2, -3.8, -4.1, -4.4]}, "agreement": "The functionals agree on the sign at 300 °C, where they differ by up to 0.37 eV, or 9% of its mean size."}, "CH3OH": {"reaction": "CH3OH(g) → 1/4 CO2(g) + 3/4 CH4(g) + 1/2 H2O(g)", "electronic energy, and free energy at 200, 300 and 400 °C with each gas at 1 bar, in eV": {"rev-vdW-DF2": [-0.68, -0.99, -1.04, -1.09], "r²SCAN+rVV10": [-0.7, -1.01, -1.06, -1.11], "optB88-vdW": [-0.68, -0.99, -1.04, -1.1], "RPBE": [-0.78, -1.09, -1.15, -1.2]}, "agreement": "The functionals agree on the sign at 300 °C, where they differ by up to 0.11 eV, or 10% of its mean size."}}, "decomposition_in_the_gas": {"method": "Single points in Gaussian bases in our DFT code, on PBE0-D3(BJ) structures, for the single steps that a search with the learned potential OrbMol-v2 found likeliest. Saddles have transition-state theory's rates, and bonds that break without one a ceiling, from rejoining at every collision. The rates are for 10 Pa of the vapour in 100 Pa of N2, and are forward ones alone, so less is lost where the products rejoin. Surfaces, chains and routes of several steps aren't counted, and can be far faster. Against 5 measured rates of silanes' and aluminium alkyls' eliminations at high pressure, the rates were off by a mean factor of 18.1 in ωB97M-V, 19.8 in PBE0-D3(BJ) and 86.0 in r²SCAN-D4. As free-energy barriers, in ωB97M-V, 8 differences between them of over 0.2 eV (0.68 on average) were 29% off, and 100% had the right sign. So ωB97M-V missed our pass mark (tenfold, with differences under 50% off and 85% right in sign). No transition metal's rate was checked, nor the slowing at low pressure. These rates aren't in the simulation.", "Rh(acac)(CO)2": {"no_result": "It isn't given here."}, "CH3OH": {"fastest_at_400_°C": "CH3OH → CH3 + OH", "log10 of a ceiling on the calculated channels' forward rate per second at 200, 300 and 400 °C": {"ωB97M-V": [-27.2, -20.1, -15.0], "PBE0-D3(BJ)": [-26.3, -19.3, -14.4], "r²SCAN-D4": [-24.5, -17.9, -13.2], "ωB97M(2)": [-27.5, -20.3, -15.2], "CCSD(T)": [-26.8, -19.7, -14.8]}}}}, "simulated_growth": {"about": "Simulated every 25 °C. Growth is the metal's atoms a nm² in the last cycle, and counts from 0.15. It's unlimited, as in chemical vapour deposition, if it's over 30 or if a dose of the precursor by itself still deposits over a quarter as much after 200 to 1,900 s of it, on the shared steps, which lack any traps or routes that this cycle's add. That deposit may then still be changing, by tenfold or more. What one reactant deposits otherwise is named at about that share, and etching is a net loss of the metal. Such rates assume an endless supply of gas. Self-limited growth needn't be saturated, since the cycle may clear the residues that stop a reactant by itself. A window is where growth is self-limited, the metal's share of the deposit is within 9 at.% of the film's, the precursor doesn't go on depositing with its residues, and no foreign solid is named. One is named only if it's favoured at the end of every dose (in unlimited growth, of the precursor's), among the elements and the incomplete set of compounds, nearly all binary, that were calculated. The face also has to hold over one atom a nm² of each of its foreign elements, even if only in whole ligands, so a solid may be favoured within a window too. Of several, the one that gains most for each of its atoms is named, though another may be more stable. All four functionals put every checked deposition from a halide, a carbonyl or RuO4 too far uphill, by about half of its enthalpy's mean size, so a lack of growth, or etching, may be false even where they agree.", "doubt": "In the model all sites are alike, and each fragment and top has the best place that was found, so on this face every site can act as the step's edge, and the terraces have no paths of their own. As the precursor lands, a ligand already lets go of much of its hold on the metal, so its binding includes that, and its first barriers aren't those of the whole molecule. Whether a search finds such a form is partly chance, and can make similar precursors' binding differ by over 2 eV. The precursor's carbon has no sink in the model's main runs, so any that stays shuts the face, and limits the growth by assumption. A lack of deposition by the precursor alone, or a window's upper end, is therefore no sign that it's stable. In the other limit, if its carbon can also become graphite with no barrier, which may be too easy, the precursor alone first goes on depositing at 125 °C in rev-vdW-DF2. Only bare C atoms and chains become graphite, so any other fragments can jam the face, and delay that by over 100 K. Near or below the simulated amounts of C*, DFT's layers rebuild the face or react, so their saturation is unsure, and a real face may go on reacting.", "rev-vdW-DF2": {"outcomes": {"50 to 600 °C": "no growth of Rh, with solid C favoured", "625 to 650 °C": "self-limited growth, with solid C favoured"}, "°C": [100, 150, 200, 250, 300, 350, 400], "Rh in a cycle": [0, 0, 0, 0, 0, 0, 0], "Rh from the precursor alone, with no sink for its carbon": [0.0072, 0, 0, 0, 0, 0, 0], "Rh from the precursor alone, if its residues can form solids, and its carbon graphite, with no barrier": [0.021, 5.1, 26, 460, 5600, 45000, 130000], "C left in broken ligands by its first dose": [9.9, 13, 11, 11, 11, 11, 12], "at_400_°C_where_the_cycles_give_no_growth": {"left_on_each_nm2": {"C2*": 5.2, "C*": 2.8}, "most_limiting_step": "C2H2* → C2H2(g), in the dose and purge of CH3OH. Its barrier on the bare face is 3.15 eV. Made ten times faster both ways, it raises the growth a few cycles later from 0.0028 to 0.0061, the most of 28 tried that pile up no residue. Over the last 20 of 200 more cycles the mean growth is 0.016 with that haste, and 0.0024 without."}}, "r²SCAN+rVV10": {"outcomes": {"50 to 600 °C": "no growth of Rh, with solid C favoured", "625 to 650 °C": "self-limited growth, with solid C favoured"}, "°C": [100, 150, 200, 250, 300, 350, 400], "Rh in a cycle": [0, 0, 0, 0, 0, 0, 0], "Rh from the precursor alone, with no sink for its carbon": [0.0054, 0, 0, 0, 0.0071, 0, 0], "Rh from the precursor alone, if its residues can form solids, and its carbon graphite, with no barrier": [0.01, 0.39, 6.6, 37, 480, 4700, 33000], "C left in broken ligands by its first dose": [12, 12, 13, 11, 11, 11, 12], "at_400_°C_where_the_cycles_give_no_growth": {"left_on_each_nm2": {"C2*": 5.1, "C*": 3.5}, "most_limiting_step": "C2H2* → C2H2(g), in the dose and purge of CH3OH. Its barrier on the bare face is 3.50 eV. Made ten times faster both ways, it raises the growth a few cycles later from 0.002 to 0.0097, the most of 27 tried that pile up no residue. Over the last 20 of 200 more cycles the mean growth is 0.013 with that haste, and 0.002 without."}}, "optB88-vdW": {"outcomes": {"50 to 500 °C": "no growth of Rh, with solid C favoured", "525 to 650 °C": "self-limited growth, with solid C favoured"}, "°C": [100, 150, 200, 250, 300, 350, 400], "Rh in a cycle": [0, 0, 0, 0, 0, 0.0062, 0.02], "Rh from the precursor alone, with no sink for its carbon": [0, 0, 0, 0, 0, 0, 0], "Rh from the precursor alone, if its residues can form solids, and its carbon graphite, with no barrier": [0, 6.0, 7.6, 58, 850, 9100, 89000], "C left in broken ligands by its first dose": [10, 15, 14, 11, 11, 12, 13], "at_400_°C_where_the_cycles_give_no_growth": {"left_on_each_nm2": {"C2*": 5.2, "C*": 2.8}, "most_limiting_step": "C2H2* → C2H2(g), in the dose and purge of CH3OH. Its barrier on the bare face is 2.98 eV. Made ten times faster both ways, it raises the growth a few cycles later from 0.02 to 0.22, the most of 25 tried that pile up no residue. Over the last 20 of 200 more cycles the mean growth is 0.22 with that haste, and 0.02 without."}}, "RPBE": {"outcomes": {"50 to 650 °C": "no growth of Rh, with solid C favoured"}, "°C": [100, 150, 200, 250, 300, 350, 400], "Rh in a cycle": [0, 0, 0, 0, 0, 0, 0], "Rh from the precursor alone, with no sink for its carbon": [0, 0, 0, 0, 0, 0, 0], "Rh from the precursor alone, if its residues can form solids, and its carbon graphite, with no barrier": [0.082, 5.4, 64, 900, 6900, 34000, 100000], "still_changing_in_the_last_cycle": "75 °C", "C left in broken ligands by its first dose": [6.0, 13, 11, 9.6, 9.4, 9.3, 8.9], "at_400_°C_where_the_cycles_give_no_growth": {"left_on_each_nm2": {"C*": 6.1, "C2*": 1.4, "Rh*": 0.079}, "most_limiting_step": "The face is still slowly filling with C, of which the doses remove less than they bring."}}, "rev-vdW-DF2, if every adsorbate crowds every other": {"50 to 650 °C": "no growth of Rh, with solid C favoured"}}, "one_simulated_cycle": {"about": "Cycle 10 of rev-vdW-DF2's simulation at 625 °C, on each nm². Only the largest amounts are given.", "doses": [{"dose": "Rh(acac)(CO)2", "gases_given_off_less_taken_up": {"CO(g)": 0.65, "H2(g)": 0.56, "Rh(acac)(CO)2(g)": -0.16, "C2H2(g)": 0.013}, "left_after_its_purge": {"C2*": 4.4, "C*": 3.5, "Rh*": 0.14}}, {"dose": "CH3OH", "gases_given_off_less_taken_up": {"H2(g)": 10, "CH3OH(g)": -9.1, "HCHO(g)": 7.9, "CO(g)": 1.2, "C2H2(g)": 0.23}, "left_after_its_purge": {"C2*": 4.1, "C*": 3.5, "Rh*": 0.14}}]}, "simulated_window_up_to_400_°C": {"rev-vdW-DF2": "none", "r²SCAN+rVV10": "none", "optB88-vdW": "none", "RPBE": "none", "agreement": "No functional has one.", "rev-vdW-DF2, if every adsorbate crowds every other": "none"}}